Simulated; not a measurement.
{"formula": "HfTiMoAl", "space_group": "P4mm", "property": "relaxed structure and formation energy", "method": {"name": "r²SCAN", "program": "dft", "known_error": "On alloys and other crystals with few anions or none in our tests, it missed measured formation enthalpies by 0.05 eV per atom and volumes by 1.5% on average. Its competing phases and elements may have used any of our builds. Put on one zero, their energies agreed within 0.13 meV per atom in nine of ten, but about one magnetic run in fifty ended in another state."}, "notes": ["A learned potential took the relaxation's first steps, and DFT finished it. No distortion of lower symmetry was looked for, except any that an order of spins or orbitals brings, so the crystal may be unstable against one.", "The values with spin–orbit coupling rest on a further run, with no atom moved. All the others leave it out.", "The hull is built from a list of measured and predicted phases of these elements, in the same method. Most of those were relaxed by a learned potential and then loosely by DFT, which in a few left the potential's cell as it was.", "In our tests the cohesive energies of 22 transition metals missed by 0.4 eV per atom on average, and a compound carries its elements' errors in proportion.", "The states at the Fermi level are averaged over about 0.1 eV.", "Our list of phases has no other structure of this formula, so none was compared."], "values": {"formation_energy_eV_per_atom": -0.327, "energy_above_hull_meV_per_atom": 14, "cohesive_energy_eV_per_atom": 5.39, "band_gap_eV": 0.0, "states_at_fermi_level_per_eV_per_atom": 0.54, "unenhanced_sommerfeld_coefficient_mJ_per_K2_per_mol_of_atoms": 1.28, "density_g_per_cm3": 8.35, "volume_Å3_per_atom": 17.36, "magnetic_order": "none", "formation_energy_with_spin_orbit_eV_per_atom": -0.329, "band_gap_with_spin_orbit_eV": 0.0, "states_at_fermi_level_with_spin_orbit_per_eV_per_atom": 0.55, "dimensions_of_bonding": 3, "is_polar": true, "nearest_neighbours_Å": {"Ti–Mo": 2.73, "Ti–Al": 2.81, "Hf–Mo": 2.83}, "neighbours": {"Hf": "4 Mo at 2.83 Å, 4 Al at 2.95 Å, 2 Ti at 2.97 and 3.33 Å and 4 Hf at 3.32 Å", "Ti": "4 Mo at 2.73 Å, 4 Al at 2.81 Å, 2 Hf at 2.97 and 3.33 Å and 4 Ti at 3.32 Å", "Mo": "4 Ti at 2.73 Å, 4 Hf at 2.83 Å, 2 Al at 2.94 and 3.36 Å and 4 Mo at 3.32 Å", "Al": "4 Ti at 2.81 Å, 2 Mo at 2.94 and 3.36 Å, 4 Hf at 2.95 Å and 4 Al at 3.32 Å"}, "lowest_mixture_of_other_formulas": [{"formula": "Hf2MoAl", "space_group": "P4/mmm", "share_of_atoms": 0.5, "formation_energy_eV_per_atom": -0.323, "structure_is_from": "OQMD"}, {"formula": "Ti2MoAl", "space_group": "P4/mmm", "share_of_atoms": 0.5, "formation_energy_eV_per_atom": -0.36, "structure_is_from": "OQMD"}], "energy_above_that_mixture_meV_per_atom": 14}, "structure": {"cell": {"a": 3.32, "c": 6.298}, "sites": [["Hf", "1a", 0, 0, 0], ["Ti", "1a", 0, 0, 0.4718], ["Mo", "1b", 0.5, 0.5, 0.251], ["Al", "1b", 0.5, 0.5, 0.7172]], "relaxed_in": "r²SCAN", "before_relaxation": {"source": "a calculated one from the Alexandria database", "space_group": "P4mm", "cell": {"a": 3.326, "c": 6.319}, "sites": [["Hf", "1a", 0, 0, 0], ["Ti", "1a", 0, 0, 0.4743], ["Mo", "1b", 0.5, 0.5, 0.2531], ["Al", "1b", 0.5, 0.5, 0.7175]]}}, "notes_on_the_results": {"notes": ["The formation energy is relative to hcp Hf, ω-Ti (lower in r²SCAN than its usual form), bcc Mo and fcc Al.", "No lower state came from starting with parallel or opposed spins."]}, "run_times": {"relaxation_and_ground_state": ["The learned potential PET-MAD, first guess at the structure, which DFT may not use (4 atoms): 13 s on 4 vCPUs (AMD EPYC).", "r²SCAN single point, 10 runs: from 6 s (4 atoms, 486 k-points, light settings) to 22 s (8 atoms, 256 k-points, spin-polarised, light settings) on 4 vCPUs (AMD EPYC), summing to 2.2 min.", "r²SCAN relaxation (4 atoms, 512 k-points, 5 steps): 15 s on 4 vCPUs (AMD EPYC).", "r²SCAN relaxation (4 atoms, 3,072 k-points, 6 steps): 16 s on 16 vCPUs (AMD EPYC).", "r²SCAN single point with band energies (4 atoms, 648 k-points, bands at 269 k-points): 14 s on 4 vCPUs (AMD EPYC).", "r²SCAN single point with density of states (4 atoms, 2,000 k-points): 22 s on 4 vCPUs (AMD EPYC).", "r²SCAN+SOC single point with density of states (4 atoms, 2,000 k-points): 11 s on 16 vCPUs (AMD EPYC).", "Together these used 20 vCPU-minutes."]}}